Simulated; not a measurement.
{"formula": "SrCo6O11", "space_group": "P6_3/mmc", "property": "a calculation that gave no result", "of": {"calculation": "the dielectric response"}, "method": {"name": "the dielectric response, for the crystal as relaxed in r²SCAN+U (U = 2.3 eV on Co)", "program": "dft"}, "notes": ["Perturbation theory here doesn't take r²SCAN+U with spin. So this calculation moves atoms for the vibrations and the Born charges, and takes the electronic permittivity from HSE06, or failing that from PBEsol. It also repeats the whole in PBEsol, for comparison.", "The remaining notes are on the crystal's structure and ground state.", "In our tests on oxides, the gap in r²SCAN with a U missed measured ones by 0.5 eV on average, and was about as often too wide as too narrow.", "r²SCAN+U can choose the wrong magnetic order, or give one to a crystal that really has none."], "structure": {"cell": {"a": 5.594, "c": 12.728}, "sites": [["Sr", "2c", "1/3", "2/3", 0.25], ["Co", "2d", "1/3", "2/3", 0.75], ["Co", "4e", 0, 0, 0.1498], ["Co", "6g", 0.5, 0, 0], ["O", "4f", "1/3", "2/3", 0.5781], ["O", "6h", 0.8574, 0.7148, 0.25], ["O", "12k", 0.176, 0.352, 0.0781]], "relaxed_in": "r²SCAN+U (U = 2.3 eV on Co)", "starting_structure": "a calculated one from the Materials Project"}, "ground_state": {"method": "r²SCAN+U", "program": "dft", "energy_above_hull_meV_per_atom": 40, "magnetic_order": "antiferromagnetic", "kind_of_order_is_decided_in_this_method": false}, "notes_on_the_results": {"notes": ["It was stopped before it finished.", "The remaining notes are on the crystal's structure and ground state.", "Another structure of this formula, one from the Materials Project in space group P6_3/mmc, which starts out like the crystal and relaxes to a lower minimum, lies 15 meV per atom below the crystal."]}, "run_times": {"this_calculation": ["r²SCAN+U finite-difference Γ-point phonons with their ground state, unfinished (72 atoms, 36 k-points, spin-polarised): 5.1 h on 16 vCPUs (AMD EPYC)."]}}